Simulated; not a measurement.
{"formula": "Ba2SrBi2", "space_group": "P4/mbm", "property": "band gap", "method": {"name": "HSE06, without phonons or spin–orbit coupling, but for the values that name the coupling", "program": "dft", "known_error": "In our tests HSE06 closed several narrow gaps, of up to 0.3 eV, and an optical one of 0.75 eV. A zero can also be false where the real crystal has a lower symmetry."}, "caution": "The crystal's structure or ground state is in some doubt; see the notes after the results.", "structure": {"cell": {"a": 9.402, "c": 4.71}, "sites": [["Ba", "4g", 0.132, 0.632, 0], ["Sr", "2b", 0, 0, 0.5], ["Bi", "4h", 0.3282, 0.8282, 0.5]], "relaxed_in": "r²SCAN+rVV10", "starting_structure": "a calculated one from the Alexandria database"}, "values": {"band_gap_eV": 0.0, "band_gap_with_spin_orbit_eV": 0.0}, "ground_state": {"method": "r²SCAN+rVV10", "program": "dft", "energy_above_hull_meV_per_atom": 86, "band_gap_eV": 0.0, "band_gap_with_spin_orbit_eV": 0.0, "magnetic_order": "none"}, "notes_on_the_results": {"notes": ["The bands touch, cross or nearly do, so any gap is under 0.05 eV.", "The band edges aren't followed once the gap has closed, so how far the bands overlap or have crossed is unknown.", "When HSE06 is made self-consistent with spin–orbit coupling, any gap is still under 0.05 eV.", "The remaining notes are on the crystal's structure and ground state.", "Another structure of this formula, one from Alexandria in space group Cmc2_1, lies 52 meV per atom below the crystal.", "The ground state's bands, in r²SCAN+rVV10, touch or overlap only slightly, and that functional can close a real gap.", "Spin–orbit coupling takes the ground state's density of states at the Fermi level from 0.08 to 0.17 per eV per atom."]}, "run_times": {"this_property": ["HSE06 single point with band energies (10 atoms, 32 k-points, bands at 2 k-points): 13 s on 16 vCPUs (AMD EPYC).", "HSE06+SOC single point with band energies (10 atoms, 32 k-points, bands at 3 k-points): 2.3 min on 32 vCPUs (Intel Xeon).", "Together these used 78 vCPU-minutes."]}}